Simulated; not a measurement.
{"material": "NiAs₂ on H-terminated diamond(110)", "family": "contacts to diamond", "design": {"semiconductor": "diamond", "face": "(110)", "contact": "NiAs2", "termination": "H"}, "name": "NiAs₂ on H-terminated diamond(110)", "semiconductor": "diamond", "semiconductor_face": "(110)", "contact": "NiAs2", "contact_structure": "relaxed from COD 9012572", "contact_space_group": "Pnnm", "spin": "none, so any magnetic order is left out", "terminating_element": "H", "segregated_element": null, "method": "Periodic cells of alternating semiconductor and contact, each with two interfaces and its own orientation of the contact, which takes the strain. The learned potential PET-MAD chose each cell's endings and arrangement. Our DFT code then relaxed all but the semiconductor's middle in r²SCAN (PAW, 480 eV). A barrier joins r²SCAN's Fermi level to the bulk's HSE06 band edges through the electrostatic potential in that middle, with spin–orbit coupling in the valence edge. It and the interface energy are means of the cell's two interfaces. The interface energy is against the bulk semiconductor and the strained contact, whose strain energy is the learned potential's, at the chemical potentials given, which are in the middle of any range that is left free, and against the pure element for any added atoms. That with no reservoir has each cell at the potentials that favour it least, of those that the two crystals allow. A relaxation has settled once its forces are under 0.12 eV/Å and the next step promises under 0.03 eV, or once they are under 0.35 eV/Å and two steps have gained under 0.03 eV.", "check_against_measurements": {"summary": "This method failed its comparison with measurements on such contacts. Against published hole barriers of 38 contacts on bare or terminated diamond, it was 0.62 eV off (root mean square), and 0.31 eV too high on average. The difference between two contacts or terminations was 0.66 eV off, which ties with the 0.67 eV of predicting none. Compounds and interface energies are unchecked. That comparison came before terminated faces were made to keep their order, and a rerun of most of those cases was no better. The calculated gap is 5.30 eV, against a measured 5.47 (as quoted by Baumann and Nemanich, Journal of Applied Physics 83, 2072, 1998). So these values are this method's, and aren't known to be a real contact's.", "properties": {}}, "notes": ["arsenic's chemical potential is against its layers as r²SCAN relaxed them, which lie much further apart than in grey arsenic", "every interface is clean and at 0 K; the search lets the outer 3 to 4 Å of each crystal mix, which for a reactive metal can take up most or all of the contact, as that may be only 11 Å thick", "the search is short and can miss the lowest arrangement, and the barriers have no image lowering or band bending", "the k-mesh is shifted to leave out the zone's centre, so states at a band's very edge aren't sampled; a negative barrier means that the Fermi level lies in the band, and its size is rough", "VASP supplied the band edges' small steps from the k-mesh to the true extrema, and the spin–orbit shift", "each face has one terminating atom for each of its outer atoms, and the search favoured arrangements that keep that layer on it under the contact"], "caution": "Some of these results are doubtful; see the notes after them.", "electron_barrier_eV": 4.91, "hole_barrier_eV": 0.39, "hse06_band_gap_eV": 5.3, "interface_energy_J_per_m2": 0.07, "interface_energy_with_no_reservoir_J_per_m2": 0.13, "values_are": "means over the cells", "cells_without_a_result": 0, "barrier_standard_error_eV": 0.08, "barrier_standard_error_is": "from the 0.14 eV by which such a contact's cells usually scatter", "chemical_potentials_against_the_elements_eV": {"C": 0.0, "Ni": -0.42, "As": -0.21}, "cells": [{"contact_face": "(110)", "contact_strains_percent": [1.1, 0.0], "area_angstrom2": 53.8, "formula": "C156H24As30Ni12", "electron_barrier_eV": 4.92, "hole_barrier_eV": 0.37, "interface_energy_J_per_m2": 0.07, "rough_electron_barriers_at_the_semiconductors_upper_and_lower_faces_from_the_field_in_its_middle_eV": [5.01, 4.84], "k_mesh": [4, 4, 1], "largest_force_eV_per_angstrom": 0.174, "relaxation_settled": true, "thickest_mixed_layer_angstrom": 0.0, "contact_atoms": 42, "contact_atoms_over_3.6_angstrom_from_the_semiconductors": 42, "structure_from_the_learned_potential": {"lattice_angstrom": [[0.0, 7.121, 0.0], [-7.553, 0.0, 0.0], [1.108, -3.428, 34.326]], "species": ["As", "Ni", "Ni", "Ni", "Ni", "As", "As", "As", "As", "As", "As", "H", "H", "H", "H", "H", "H", "H", "H", "H", "H", "H", "H", "C", "C", "C", "C", "C", "C", "C", "C", "C", "C", "C", "C", "C", "C", "C", "C", "C", "C", "C", "C", "C", "C", "C", "C", "C", "C", "C", "C", "C", "C", "C", "C", "C", "C", "C", "C", "C", "C", "C", "C", "C", "C", "C", "C", "C", "C", "C", "C", "C", "C", "C", "C", "C", "C", "C", "C", "C", "C", "C", "C", "C", "C", "C", "C", "C", "C", "C", "C", "C", "C", "C", "C", "C", "C", "C", "C", "C", "C", "C", "C", "C", "C", "C", "C", "C", "C", "C", "C", "C", "C", "C", "C", "C", "C", "C", "C", "C", "C", "C", "C", "C", "C", "C", "C", "C", "C", "C", "C", "C", "C", "C", "C", "C", "C", "C", "C", "C", "C", "C", "C", "C", "C", "C", "C", "C", "C", "C", "C", "C", "C", "C", "C", "C", "C", "C", "C", "C", "C", "C", "C", "C", "C", "C", "C", "C", "C", "C", "C", "C", "C", "C", "C", "C", "C", "C", "C", "H", "H", "H", "H", "H", "H", "H", "H", "H", "H", "H", "H", "As", "As", "As", "As", "As", "As", "Ni", "Ni", "Ni", "Ni", "As", "As", "As", "As", "As", "As", "As", "As", "As", "Ni", "Ni", "Ni", "Ni", "As", "As", "As", "As", "As", "As", "As", "As"], "cartesian_positions_angstrom": [[-0.223, 3.461, -13.549], [-2.436, 3.536, -14.227], [-6.189, 1.775, -14.062], [-2.474, 7.11, -14.117], [-6.201, 5.256, -14.1], [-0.153, 7.109, -13.525], [-2.603, 5.282, -12.619], [-2.663, 1.83, -12.519], [-5.046, 2.178, -12.003], [-4.98, 4.691, -11.96], [0.085, 5.254, -11.84], [-2.511, 6.545, -9.066], [-7.54, 2.987, -9.065], [-2.509, 2.989, -9.073], [-3.774, 5.025, -9.066], [-3.774, 1.464, -9.07], [-7.546, 6.539, -9.059], [-1.254, 1.468, -9.07], [-6.284, 1.465, -9.062], [-5.033, 6.55, -9.071], [-5.032, 2.981, -9.062], [-1.249, 5.017, -9.071], [-6.28, 5.03, -9.058], [-2.514, 0.021, -8.151], [0.008, 3.582, -8.149], [-2.507, 3.579, -8.153], [-5.029, 0.019, -8.151], [-6.287, 0.869, -8.148], [0.008, 0.018, -8.148], [-3.772, 0.872, -8.153], [-1.251, 4.43, -8.151], [-1.252, 0.872, -8.154], [-3.767, 4.429, -8.151], [-5.027, 3.579, -8.148], [-6.285, 4.432, -8.145], [0.007, 2.667, -6.921], [-2.512, 6.229, -6.921], [-5.03, 6.23, -6.921], [-3.77, 1.783, -6.923], [-1.254, 5.342, -6.923], [-1.253, 1.782, -6.923], [-6.286, 1.783, -6.921], [-2.511, 2.669, -6.922], [-6.288, 5.342, -6.917], [-3.771, 5.343, -6.922], [-5.028, 2.669, -6.918], [0.007, 6.227, -6.918], [-1.258, 4.451, -5.663], [-1.253, 0.891, -5.662], [-5.028, 0.0, -5.661], [-6.294, 4.45, -5.659], [-2.512, 0.002, -5.662], [-3.77, 0.892, -5.664], [0.001, 3.56, -5.662], [-6.288, 0.89, -5.662], [0.006, 0.001, -5.662], [-2.519, 3.562, -5.662], [-5.035, 3.562, -5.659], [-3.778, 4.452, -5.662], [-5.033, 6.23, -4.404], [-7.552, 2.671, -4.405], [0.004, 6.232, -4.405], [-2.515, 6.232, -4.405], [-1.256, 5.341, -4.404], [-6.292, 1.781, -4.405], [-6.292, 5.34, -4.404], [-1.257, 1.78, -4.404], [-3.775, 1.779, -4.404], [-2.517, 2.671, -4.404], [-3.773, 5.341, -4.405], [-5.032, 2.671, -4.404], [0.0, 0.0, -3.147], [-1.259, 4.451, -3.147], [0.0, 3.561, -3.147], [-1.259, 0.89, -3.147], [-5.036, 0.0, -3.147], [-6.294, 4.451, -3.147], [-5.036, 3.561, -3.147], [-6.294, 0.89, -3.147], [-2.518, 0.0, -3.147], [-3.777, 4.451, -3.147], [-2.518, 3.561, -3.147], [-3.777, 0.89, -3.147], [-6.294, 1.78, -1.888], [0.0, 6.231, -1.888], [-6.294, 5.341, -1.888], [0.0, 2.67, -1.888], [-3.777, 1.78, -1.888], [-5.036, 6.231, -1.888], [-3.777, 5.341, -1.888], [-5.036, 2.67, -1.888], [-1.259, 1.78, -1.888], [-2.518, 6.231, -1.888], [-1.259, 5.341, -1.888], [-2.518, 2.67, -1.888], [-5.036, 3.561, -0.629], [-6.294, 0.89, -0.629], [-5.036, 0.0, -0.629], [-6.294, 4.451, -0.629], [-2.518, 3.561, -0.629], [-3.777, 0.89, -0.629], [-2.518, 0.0, -0.629], [-3.777, 4.451, -0.629], [0.0, 3.561, -0.629], [-1.259, 0.89, -0.629], [0.0, 0.0, -0.629], [-1.259, 4.451, -0.629], [-3.777, 5.341, 0.629], [-5.036, 2.67, 0.629], [-3.777, 1.78, 0.629], [-5.036, 6.231, 0.629], [-1.259, 5.341, 0.629], [-2.518, 2.67, 0.629], [-1.259, 1.78, 0.629], [-2.518, 6.231, 0.629], [-6.294, 5.341, 0.629], [-7.553, 2.67, 0.629], [-6.294, 1.78, 0.629], [-7.553, 6.231, 0.629], [-2.518, 0.0, 1.888], [-3.777, 4.451, 1.888], [-2.518, 3.561, 1.888], [-3.777, 0.89, 1.888], [0.0, 0.0, 1.888], [-1.259, 4.451, 1.888], [0.0, 3.561, 1.888], [-1.259, 0.89, 1.888], [-5.036, 0.0, 1.888], [-6.294, 4.451, 1.888], [-5.036, 3.561, 1.888], [-6.294, 0.89, 1.888], [-1.259, 1.78, 3.147], [-2.518, 6.231, 3.147], [-1.259, 5.341, 3.147], [-2.518, 2.67, 3.147], [-6.294, 1.78, 3.147], [-7.553, 6.231, 3.147], [-6.294, 5.341, 3.147], [-7.553, 2.67, 3.147], [-3.777, 1.78, 3.147], [-5.036, 6.231, 3.147], [-3.777, 5.341, 3.147], [-5.036, 2.67, 3.147], [-5.035, -0.002, 4.405], [-5.035, 3.562, 4.403], [-2.516, 3.56, 4.402], [-2.515, -0.0, 4.408], [-6.294, 4.451, 4.402], [0.002, 3.559, 4.402], [-1.256, 0.892, 4.405], [-3.776, 0.892, 4.407], [-1.257, 4.449, 4.402], [-3.775, 4.451, 4.404], [0.001, -0.001, 4.404], [-6.294, 0.891, 4.405], [-5.033, 6.229, 5.664], [-5.032, 2.671, 5.662], [-2.514, 6.226, 5.664], [0.004, 2.667, 5.659], [-6.291, 5.343, 5.659], [-3.774, 1.786, 5.666], [-1.253, 5.345, 5.658], [-1.257, 1.786, 5.662], [-2.516, 2.67, 5.663], [-6.29, 1.786, 5.662], [-3.775, 5.344, 5.663], [-7.548, 6.229, 5.662], [-5.032, 3.581, 6.891], [-6.288, 0.876, 6.892], [-1.254, 4.434, 6.886], [-3.769, 0.874, 6.895], [-6.29, 4.434, 6.886], [-3.773, 4.434, 6.893], [-2.514, 3.579, 6.895], [-1.251, 0.872, 6.888], [-5.028, 0.022, 6.89], [0.006, 3.58, 6.886], [-2.51, 0.019, 6.892], [-7.546, 0.018, 6.892], [-5.033, 2.987, 7.807], [-1.25, 5.036, 7.798], [-6.296, 5.03, 7.8], [0.004, 2.984, 7.802], [-6.291, 1.478, 7.804], [-3.765, 1.468, 7.812], [-5.031, 6.544, 7.803], [-3.772, 5.03, 7.809], [-7.546, 6.535, 7.802], [-2.506, 6.541, 7.806], [-1.245, 1.469, 7.803], [-2.514, 2.982, 7.81], [-5.433, 5.393, 10.61], [-0.373, 4.829, 10.747], [-0.312, 2.314, 10.775], [-2.696, 1.959, 11.294], [-2.757, 5.412, 11.396], [-5.211, 0.118, 12.302], [-6.712, 5.39, 12.882], [-2.886, 0.121, 12.89], [-6.721, 1.905, 12.836], [-2.926, 3.668, 13.0], [-5.14, 3.6, 12.325], [-0.626, 3.643, 13.55], [-0.606, 0.099, 13.421], [-3.216, 1.864, 14.448], [-3.191, 5.475, 14.462], [-5.617, 1.884, 14.99], [-5.601, 5.436, 14.958], [-0.635, 3.66, 15.997], [-0.645, 0.107, 15.911], [-2.132, 1.885, 16.544], [-2.121, 5.445, 16.553], [-5.894, 3.66, 16.57], [-5.914, 0.099, 16.535], [-3.608, 3.669, 17.192], [-3.618, 0.1, 17.104], [-6.204, 1.876, 18.15], [-6.188, 5.444, 18.113], [-1.064, 1.916, 18.64], [-1.039, 5.425, 18.65], [-3.646, 3.66, 19.681], [-3.626, 0.085, 19.547]]}, "structure_relaxed_in_r2scan": {"lattice_angstrom": [[0.0, 7.121, 0.0], [-7.553, 0.0, 0.0], [1.062, -3.44, 34.287]], "species": ["As", "Ni", "Ni", "Ni", "Ni", "As", "As", "As", "As", "As", "As", "H", "H", "H", "H", "H", "H", "H", "H", "H", "H", "H", "H", "C", "C", "C", "C", "C", "C", "C", "C", "C", "C", "C", "C", "C", "C", "C", "C", "C", "C", "C", "C", "C", "C", "C", "C", "C", "C", "C", "C", "C", "C", "C", "C", "C", "C", "C", "C", "C", "C", "C", "C", "C", "C", "C", "C", "C", "C", "C", "C", "C", "C", "C", "C", "C", "C", "C", "C", "C", "C", "C", "C", "C", "C", "C", "C", "C", "C", "C", "C", "C", "C", "C", "C", "C", "C", "C", "C", "C", "C", "C", "C", "C", "C", "C", "C", "C", "C", "C", "C", "C", "C", "C", "C", "C", "C", "C", "C", "C", "C", "C", "C", "C", "C", "C", "C", "C", "C", "C", "C", "C", "C", "C", "C", "C", "C", "C", "C", "C", "C", "C", "C", "C", "C", "C", "C", "C", "C", "C", "C", "C", "C", "C", "C", "C", "C", "C", "C", "C", "C", "C", "C", "C", "C", "C", "C", "C", "C", "C", "C", "C", "C", "C", "C", "C", "C", "C", "C", "H", "H", "H", "H", "H", "H", "H", "H", "H", "H", "H", "H", "As", "As", "As", "As", "As", "As", "Ni", "Ni", "Ni", "Ni", "As", "As", "As", "As", "As", "As", "As", "As", "As", "Ni", "Ni", "Ni", "Ni", "As", "As", "As", "As", "As", "As", "As", "As"], "cartesian_positions_angstrom": [[-0.216, 3.457, -13.556], [-2.431, 3.54, -14.223], [-6.158, 1.786, -14.102], [-2.464, 7.126, -14.148], [-6.207, 5.272, -14.122], [-0.14, 7.13, -13.522], [-2.654, 5.298, -12.681], [-2.672, 1.828, -12.553], [-5.086, 2.185, -12.028], [-4.982, 4.669, -11.89], [0.066, 5.279, -11.886], [-2.52, 6.548, -9.075], [-7.552, 2.991, -9.08], [-2.52, 2.992, -9.079], [-3.782, 5.024, -9.071], [-3.78, 1.466, -9.074], [-7.551, 6.548, -9.077], [-1.261, 1.466, -9.074], [-6.292, 1.458, -9.079], [-5.039, 6.552, -9.08], [-5.038, 2.99, -9.072], [-1.261, 5.027, -9.076], [-6.29, 5.032, -9.073], [-2.52, 0.021, -8.159], [-0.0, 3.582, -8.162], [-2.518, 3.58, -8.159], [-5.037, 0.019, -8.16], [-6.294, 0.872, -8.159], [0.001, 0.018, -8.159], [-3.78, 0.873, -8.158], [-1.26, 4.433, -8.16], [-1.259, 0.87, -8.159], [-3.778, 4.432, -8.153], [-5.038, 3.581, -8.155], [-6.295, 4.437, -8.158], [-0.0, 2.67, -6.93], [-2.517, 6.23, -6.927], [-5.035, 6.231, -6.926], [-3.774, 1.784, -6.926], [-1.258, 5.346, -6.929], [-1.258, 1.783, -6.928], [-6.295, 1.783, -6.927], [-2.515, 2.669, -6.926], [-6.294, 5.346, -6.927], [-3.776, 5.346, -6.924], [-5.035, 2.667, -6.926], [0.001, 6.232, -6.925], [-1.256, 4.454, -5.666], [-1.258, 0.892, -5.664], [-5.036, -0.0, -5.663], [-6.291, 4.455, -5.664], [-2.518, 0.0, -5.663], [-3.777, 0.894, -5.662], [0.004, 3.561, -5.666], [-6.295, 0.893, -5.664], [0.001, -0.001, -5.661], [-2.514, 3.559, -5.664], [-5.033, 3.561, -5.665], [-3.773, 4.452, -5.663], [-5.035, 6.231, -4.405], [-7.553, 2.67, -4.407], [-0.001, 6.231, -4.404], [-2.518, 6.23, -4.405], [-1.259, 5.342, -4.406], [-6.292, 1.782, -4.405], [-6.295, 5.342, -4.405], [-1.261, 1.782, -4.405], [-3.777, 1.783, -4.403], [-2.519, 2.672, -4.405], [-3.777, 5.341, -4.405], [-5.035, 2.673, -4.407], [0.0, 0.0, -3.147], [-1.259, 4.451, -3.147], [0.0, 3.561, -3.147], [-1.259, 0.89, -3.147], [-5.036, 0.0, -3.147], [-6.294, 4.451, -3.147], [-5.036, 3.561, -3.147], [-6.294, 0.89, -3.147], [-2.518, 0.0, -3.147], [-3.777, 4.451, -3.147], [-2.518, 3.561, -3.147], [-3.777, 0.89, -3.147], [-6.294, 1.78, -1.888], [0.0, 6.231, -1.888], [-6.294, 5.341, -1.888], [0.0, 2.67, -1.888], [-3.777, 1.78, -1.888], [-5.036, 6.231, -1.888], [-3.777, 5.341, -1.888], [-5.036, 2.67, -1.888], [-1.259, 1.78, -1.888], [-2.518, 6.231, -1.888], [-1.259, 5.341, -1.888], [-2.518, 2.67, -1.888], [-5.036, 3.561, -0.629], [-6.294, 0.89, -0.629], [-5.036, 0.0, -0.629], [-6.294, 4.451, -0.629], [-2.518, 3.561, -0.629], [-3.777, 0.89, -0.629], [-2.518, 0.0, -0.629], [-3.777, 4.451, -0.629], [0.0, 3.561, -0.629], [-1.259, 0.89, -0.629], [0.0, 0.0, -0.629], [-1.259, 4.451, -0.629], [-3.777, 5.341, 0.629], [-5.036, 2.67, 0.629], [-3.777, 1.78, 0.629], [-5.036, 6.231, 0.629], [-1.259, 5.341, 0.629], [-2.518, 2.67, 0.629], [-1.259, 1.78, 0.629], [-2.518, 6.231, 0.629], [-6.294, 5.341, 0.629], [-7.553, 2.67, 0.629], [-6.294, 1.78, 0.629], [-7.553, 6.231, 0.629], [-2.518, 0.0, 1.888], [-3.777, 4.451, 1.888], [-2.518, 3.561, 1.888], [-3.777, 0.89, 1.888], [0.0, 0.0, 1.888], [-1.259, 4.451, 1.888], [0.0, 3.561, 1.888], [-1.259, 0.89, 1.888], [-5.036, 0.0, 1.888], [-6.294, 4.451, 1.888], [-5.036, 3.561, 1.888], [-6.294, 0.89, 1.888], [-1.259, 1.78, 3.147], [-2.518, 6.231, 3.147], [-1.259, 5.341, 3.147], [-2.518, 2.67, 3.147], [-6.294, 1.78, 3.147], [-7.553, 6.231, 3.147], [-6.294, 5.341, 3.147], [-7.553, 2.67, 3.147], [-3.777, 1.78, 3.147], [-5.036, 6.231, 3.147], [-3.777, 5.341, 3.147], [-5.036, 2.67, 3.147], [-5.037, -0.0, 4.407], [-5.036, 3.559, 4.406], [-2.517, 3.561, 4.407], [-2.518, -0.002, 4.408], [-6.294, 4.453, 4.407], [0.0, 3.561, 4.406], [-1.258, 0.892, 4.41], [-3.776, 0.893, 4.41], [-1.258, 4.455, 4.407], [-3.778, 4.452, 4.407], [0.002, -0.001, 4.407], [-6.294, 0.894, 4.407], [-5.032, 6.231, 5.672], [-5.034, 2.669, 5.67], [-2.518, 6.228, 5.672], [0.003, 2.669, 5.668], [-6.29, 5.344, 5.669], [-3.775, 1.785, 5.674], [-1.257, 5.346, 5.669], [-1.255, 1.785, 5.672], [-2.515, 2.668, 5.67], [-6.292, 1.784, 5.669], [-3.776, 5.342, 5.671], [-7.549, 6.228, 5.669], [-5.031, 3.576, 6.906], [-6.293, 0.876, 6.903], [-1.258, 4.432, 6.897], [-3.774, 0.87, 6.903], [-6.29, 4.428, 6.894], [-3.776, 4.433, 6.904], [-2.517, 3.579, 6.903], [-1.255, 0.872, 6.9], [-5.036, 0.021, 6.903], [0.0, 3.581, 6.896], [-2.514, 0.02, 6.902], [-7.549, 0.02, 6.899], [-5.029, 2.986, 7.824], [-1.26, 5.02, 7.817], [-6.292, 5.023, 7.808], [0.001, 2.99, 7.814], [-6.296, 1.464, 7.823], [-3.776, 1.464, 7.818], [-5.036, 6.544, 7.816], [-3.773, 5.029, 7.819], [-7.546, 6.55, 7.816], [-2.515, 6.55, 7.82], [-1.256, 1.47, 7.813], [-2.514, 2.983, 7.817], [-5.407, 5.402, 10.649], [-0.361, 4.792, 10.648], [-0.253, 2.31, 10.789], [-2.665, 1.951, 11.322], [-2.686, 5.42, 11.446], [-5.2, 0.13, 12.288], [-6.685, 5.394, 12.887], [-2.874, 0.126, 12.914], [-6.734, 1.909, 12.866], [-2.908, 3.663, 12.988], [-5.124, 3.582, 12.324], [-0.624, 3.659, 13.518], [-0.59, 0.094, 13.427], [-3.228, 1.873, 14.442], [-3.204, 5.467, 14.434], [-5.63, 1.882, 14.976], [-5.597, 5.434, 14.958], [-0.65, 3.657, 15.984], [-0.666, 0.113, 15.916], [-2.151, 1.886, 16.531], [-2.121, 5.446, 16.523], [-5.897, 3.657, 16.54], [-5.929, 0.097, 16.513], [-3.607, 3.674, 17.14], [-3.623, 0.097, 17.07], [-6.232, 1.873, 18.095], [-6.198, 5.443, 18.076], [-1.071, 1.905, 18.62], [-1.046, 5.433, 18.612], [-3.685, 3.654, 19.629], [-3.652, 0.096, 19.536]]}}, {"contact_face": "(010)", "contact_strains_percent": [6.1, 0.0], "area_angstrom2": 53.8, "formula": "C192H24As30Ni15", "electron_barrier_eV": 4.87, "hole_barrier_eV": 0.43, "interface_energy_J_per_m2": 0.07, "k_mesh": [4, 4, 1], "largest_force_eV_per_angstrom": 0.224, "relaxation_settled": true, "thickest_mixed_layer_angstrom": 0.0, "contact_atoms": 45, "contact_atoms_over_3.6_angstrom_from_the_semiconductors": 45, "structure_from_the_learned_potential": {"lattice_angstrom": [[5.035, 3.561, 0.0], [-5.035, 7.121, 0.0], [2.134, -1.956, 38.947]], "species": ["As", "As", "As", "As", "As", "As", "Ni", "Ni", "Ni", "As", "As", "As", "H", "H", "H", "H", "H", "H", "H", "H", "H", "H", "H", "H", "C", "C", "C", "C", "C", "C", "C", "C", "C", "C", "C", "C", "C", "C", "C", "C", "C", "C", "C", "C", "C", "C", "C", "C", "C", "C", "C", "C", "C", "C", "C", "C", "C", "C", "C", "C", "C", "C", "C", "C", "C", "C", "C", "C", "C", "C", "C", "C", "C", "C", "C", "C", "C", "C", "C", "C", "C", "C", "C", "C", "C", "C", "C", "C", "C", "C", "C", "C", "C", "C", "C", "C", "C", "C", "C", "C", "C", "C", "C", "C", "C", "C", "C", "C", "C", "C", "C", "C", "C", "C", "C", "C", "C", "C", "C", "C", "C", "C", "C", "C", "C", "C", "C", "C", "C", "C", "C", "C", "C", "C", "C", "C", "C", "C", "C", "C", "C", "C", "C", "C", "C", "C", "C", "C", "C", "C", "C", "C", "C", "C", "C", "C", "C", "C", "C", "C", "C", "C", "C", "C", "C", "C", "C", "C", "C", "C", "C", "C", "C", "C", "C", "C", "C", "C", "C", "C", "C", "C", "C", "C", "C", "C", "C", "C", "C", "C", "C", "C", "C", "C", "C", "C", "C", "C", "C", "C", "C", "C", "C", "C", "C", "C", "C", "C", "C", "C", "C", "C", "C", "C", "C", "C", "H", "H", "H", "H", "H", "H", "H", "H", "H", "H", "H", "H", "As", "As", "As", "Ni", "Ni", "Ni", "As", "As", "As", "As", "As", "As", "Ni", "Ni", "Ni", "As", "As", "As", "As", "As", "As", "Ni", "Ni", "Ni", "As", "As", "As", "As", "As", "As", "Ni", "Ni", "Ni"], "cartesian_positions_angstrom": [[-2.443, 7.886, -15.94], [-0.764, 1.952, -15.94], [0.914, 6.698, -15.939], [-1.558, 5.049, -14.348], [1.8, 3.864, -14.348], [0.119, 9.8, -14.345], [-2.09, 8.901, -13.919], [-0.405, 2.966, -13.92], [1.272, 7.713, -13.918], [-0.837, 7.1, -13.098], [2.525, 5.911, -13.093], [0.842, 1.161, -13.083], [-2.52, 6.805, -10.322], [2.514, 3.243, -10.324], [-1.259, 4.769, -10.326], [1.252, 1.201, -10.318], [-1.261, 8.33, -10.324], [-0.004, 3.244, -10.321], [0.004, 6.809, -10.317], [2.514, 6.802, -10.32], [3.774, 4.768, -10.323], [-0.003, 10.374, -10.318], [1.258, 4.755, -10.314], [1.256, 8.322, -10.325], [2.515, 2.652, -9.404], [1.256, 1.797, -9.402], [-2.52, 6.212, -9.404], [-1.261, 8.92, -9.403], [-3.779, 5.358, -9.408], [-1.261, 5.361, -9.407], [1.254, 5.358, -9.403], [-0.003, 6.212, -9.401], [-0.004, 9.775, -9.404], [-0.005, 2.651, -9.403], [-1.263, 1.797, -9.402], [2.514, 6.212, -9.401], [1.252, 8.009, -8.176], [-3.78, 8.008, -8.173], [-1.261, 4.451, -8.178], [-0.004, 7.122, -8.175], [3.775, 4.447, -8.173], [2.517, 3.564, -8.174], [-2.521, 3.564, -8.174], [-5.038, 7.126, -8.173], [-2.522, 7.125, -8.175], [-1.261, 8.005, -8.175], [-0.002, 3.566, -8.176], [1.259, 4.449, -8.173], [1.256, 8.901, -6.917], [-1.26, 5.343, -6.917], [-0.003, 9.791, -6.917], [2.514, 6.23, -6.916], [-1.261, 1.781, -6.916], [0.0, 6.23, -6.917], [2.517, 2.669, -6.916], [1.257, 5.341, -6.914], [-1.26, 8.898, -6.918], [-2.52, 6.23, -6.918], [1.255, 1.781, -6.916], [-0.004, 2.672, -6.917], [-5.038, 7.121, -5.66], [2.516, 3.559, -5.66], [-1.259, 4.449, -5.661], [3.774, 4.449, -5.661], [-2.518, 3.56, -5.662], [1.259, 4.449, -5.661], [0.0, 7.119, -5.66], [1.258, 8.011, -5.661], [-1.259, 8.008, -5.661], [-2.52, 7.121, -5.661], [-0.0, 3.56, -5.661], [-3.779, 8.011, -5.661], [2.518, 2.668, -4.404], [-0.002, 9.791, -4.404], [-3.778, 5.341, -4.404], [2.517, 6.231, -4.405], [-1.259, 1.78, -4.404], [0.001, 6.231, -4.402], [-1.259, 8.9, -4.405], [1.258, 5.341, -4.406], [-2.518, 6.229, -4.404], [-1.258, 5.342, -4.406], [1.259, 1.779, -4.404], [0.0, 2.669, -4.405], [-2.518, 7.121, -3.147], [1.259, 8.011, -3.147], [2.518, 3.561, -3.147], [-3.777, 8.011, -3.147], [0.0, 3.561, -3.147], [3.777, 4.451, -3.147], [0.0, 7.121, -3.147], [-1.259, 4.451, -3.147], [0.0, 0.0, -3.147], [-1.259, 8.011, -3.147], [-2.518, 3.561, -3.147], [1.259, 4.451, -3.147], [-1.259, 8.902, -1.888], [-2.518, 6.231, -1.888], [3.777, 5.341, -1.888], [2.518, 2.67, -1.888], [1.259, 5.341, -1.888], [0.0, 2.67, -1.888], [-3.777, 5.341, -1.888], [0.0, 6.231, -1.888], [1.259, 1.78, -1.888], [0.0, 9.792, -1.888], [-1.259, 5.341, -1.888], [2.518, 6.231, -1.888], [0.0, 0.0, -0.629], [-1.259, 8.011, -0.629], [0.0, 3.561, -0.629], [3.777, 4.451, -0.629], [-2.518, 3.561, -0.629], [1.259, 4.451, -0.629], [-2.518, 7.121, -0.629], [1.259, 8.011, -0.629], [2.518, 3.561, -0.629], [1.259, 0.89, -0.629], [0.0, 7.121, -0.629], [-1.259, 4.451, -0.629], [1.259, 1.78, 0.629], [0.0, 9.792, 0.629], [1.259, 5.341, 0.629], [0.0, 2.67, 0.629], [-1.259, 5.341, 0.629], [2.518, 6.231, 0.629], [-1.259, 8.902, 0.629], [-2.518, 6.231, 0.629], [-1.259, 1.78, 0.629], [2.518, 2.67, 0.629], [-3.777, 5.341, 0.629], [0.0, 6.231, 0.629], [2.518, 3.561, 1.888], [1.259, 0.89, 1.888], [-2.518, 3.561, 1.888], [1.259, 4.451, 1.888], [0.0, 7.121, 1.888], [-1.259, 4.451, 1.888], [0.0, 0.0, 1.888], [-1.259, 8.011, 1.888], [0.0, 3.561, 1.888], [3.777, 4.451, 1.888], [-2.518, 7.121, 1.888], [1.259, 8.011, 1.888], [-1.259, 1.78, 3.147], [2.518, 2.67, 3.147], [-1.259, 5.341, 3.147], [2.518, 6.231, 3.147], [-3.777, 5.341, 3.147], [0.0, 6.231, 3.147], [1.259, 1.78, 3.147], [0.0, 9.792, 3.147], [1.259, 5.341, 3.147], [0.0, 2.67, 3.147], [-1.259, 8.902, 3.147], [-2.518, 6.231, 3.147], [1.258, 4.451, 4.404], [-2.522, 7.121, 4.406], [-0.003, -0.001, 4.406], [2.516, 3.56, 4.404], [-3.78, 8.012, 4.406], [0.0, 3.56, 4.406], [-2.518, 3.56, 4.406], [1.256, 8.011, 4.406], [-1.263, 8.013, 4.407], [-1.259, 4.451, 4.406], [-0.004, 7.12, 4.407], [3.774, 4.45, 4.404], [1.254, 1.78, 5.665], [-2.522, 6.233, 5.666], [2.511, 2.673, 5.662], [-3.783, 5.341, 5.664], [-0.006, 2.67, 5.662], [-1.264, 1.778, 5.661], [2.514, 6.231, 5.665], [1.255, 5.338, 5.663], [-0.007, 9.794, 5.664], [-1.264, 5.339, 5.666], [-0.004, 6.231, 5.666], [-1.266, 8.903, 5.665], [-3.782, 8.012, 6.923], [1.251, 8.014, 6.923], [-2.525, 3.56, 6.922], [-2.523, 7.121, 6.926], [1.253, 4.453, 6.923], [-1.265, 8.015, 6.924], [-1.264, 4.451, 6.925], [-0.004, 3.559, 6.919], [2.511, 3.561, 6.921], [3.77, 4.452, 6.92], [-5.042, 7.121, 6.923], [-0.008, 7.12, 6.925], [-2.526, 6.228, 8.185], [-0.006, 2.668, 8.179], [1.253, 1.785, 8.182], [-1.266, 8.907, 8.183], [-3.785, 5.345, 8.182], [1.25, 5.345, 8.182], [-1.268, 5.342, 8.185], [2.51, 2.67, 8.18], [2.509, 6.229, 8.182], [-0.008, 9.791, 8.182], [-0.009, 6.228, 8.185], [-1.266, 1.785, 8.178], [-2.524, 7.143, 9.413], [1.247, 7.998, 9.413], [-1.267, 7.998, 9.411], [-0.01, 3.579, 9.408], [1.25, 4.434, 9.412], [-0.011, 7.144, 9.409], [-2.531, 3.582, 9.409], [-1.27, 4.431, 9.413], [-3.782, 7.997, 9.414], [-0.006, 0.021, 9.412], [2.51, 3.579, 9.413], [3.769, 4.437, 9.41], [-2.526, 6.548, 10.331], [1.252, 8.587, 10.333], [-1.267, 8.587, 10.332], [2.508, 6.552, 10.329], [2.506, 2.984, 10.33], [1.253, 5.026, 10.331], [-0.013, 6.558, 10.332], [-0.005, 2.985, 10.326], [-0.01, 10.108, 10.328], [3.774, 5.036, 10.326], [1.256, 1.472, 10.33], [-1.267, 5.019, 10.334], [-1.215, 8.669, 13.118], [0.466, 2.734, 13.122], [2.141, 7.481, 13.124], [3.393, 5.681, 13.951], [0.033, 6.868, 13.956], [-3.321, 8.053, 13.956], [4.544, 3.593, 14.379], [1.188, 4.782, 14.379], [-2.172, 5.968, 14.382], [-1.29, 3.134, 15.973], [0.389, 7.881, 15.976], [2.067, 1.946, 15.976], [-0.799, 9.869, 16.654], [-2.477, 5.122, 16.656], [0.88, 3.935, 16.654], [3.053, 4.741, 17.356], [-3.662, 7.114, 17.357], [-0.304, 5.927, 17.358], [-1.141, 8.904, 18.776], [2.216, 7.717, 18.777], [0.538, 2.97, 18.776], [-3.318, 8.093, 19.49], [0.04, 6.906, 19.491], [3.396, 5.719, 19.49], [4.58, 3.721, 20.2], [-2.134, 6.094, 20.202], [1.223, 4.907, 20.201], [2.063, 1.948, 21.625], [0.385, 7.882, 21.626], [-1.294, 3.135, 21.626], [-0.801, 9.878, 22.322], [-2.48, 5.131, 22.324], [0.877, 3.944, 22.324]]}, "structure_relaxed_in_r2scan": {"lattice_angstrom": [[5.035, 3.561, 0.0], [-5.035, 7.121, 0.0], [2.169, -1.784, 38.879]], "species": ["As", "As", "As", "As", "As", "As", "Ni", "Ni", "Ni", "As", "As", "As", "H", "H", "H", "H", "H", "H", "H", "H", "H", "H", "H", "H", "C", "C", "C", "C", "C", "C", "C", "C", "C", "C", "C", "C", "C", "C", "C", "C", "C", "C", "C", "C", "C", "C", "C", "C", "C", "C", "C", "C", "C", "C", "C", "C", "C", "C", "C", "C", "C", "C", "C", "C", "C", "C", "C", "C", "C", "C", "C", "C", "C", "C", "C", "C", "C", "C", "C", "C", "C", "C", "C", "C", "C", "C", "C", "C", "C", "C", "C", "C", "C", "C", "C", "C", "C", "C", "C", "C", "C", "C", "C", "C", "C", "C", "C", "C", "C", "C", "C", "C", "C", "C", "C", "C", "C", "C", "C", "C", "C", "C", "C", "C", "C", "C", "C", "C", "C", "C", "C", "C", "C", "C", "C", "C", "C", "C", "C", "C", "C", "C", "C", "C", "C", "C", "C", "C", "C", "C", "C", "C", "C", "C", "C", "C", "C", "C", "C", "C", "C", "C", "C", "C", "C", "C", "C", "C", "C", "C", "C", "C", "C", "C", "C", "C", "C", "C", "C", "C", "C", "C", "C", "C", "C", "C", "C", "C", "C", "C", "C", "C", "C", "C", "C", "C", "C", "C", "C", "C", "C", "C", "C", "C", "C", "C", "C", "C", "C", "C", "C", "C", "C", "C", "C", "C", "H", "H", "H", "H", "H", "H", "H", "H", "H", "H", "H", "H", "As", "As", "As", "Ni", "Ni", "Ni", "As", "As", "As", "As", "As", "As", "Ni", "Ni", "Ni", "As", "As", "As", "As", "As", "As", "Ni", "Ni", "Ni", "As", "As", "As", "As", "As", "As", "Ni", "Ni", "Ni"], "cartesian_positions_angstrom": [[-2.453, 7.798, -15.887], [-0.773, 1.865, -15.888], [0.904, 6.612, -15.888], [-1.573, 5.059, -14.316], [1.786, 3.873, -14.318], [0.105, 9.806, -14.317], [-2.092, 8.934, -13.944], [-0.412, 3.0, -13.944], [1.265, 7.747, -13.944], [-0.831, 7.161, -13.169], [2.527, 5.973, -13.175], [0.847, 1.225, -13.172], [-2.521, 6.803, -10.333], [2.512, 3.244, -10.338], [-1.253, 4.772, -10.33], [1.258, 1.204, -10.329], [-1.263, 8.331, -10.332], [0.006, 3.247, -10.335], [0.009, 6.806, -10.328], [2.524, 6.805, -10.324], [3.781, 4.769, -10.338], [-0.004, 10.371, -10.337], [1.267, 4.768, -10.331], [1.252, 8.328, -10.328], [2.515, 2.654, -9.42], [1.259, 1.798, -9.413], [-2.518, 6.212, -9.414], [-1.262, 8.922, -9.415], [-3.779, 5.363, -9.412], [-1.255, 5.364, -9.412], [1.266, 5.361, -9.414], [0.006, 6.213, -9.412], [-0.004, 9.777, -9.42], [0.003, 2.655, -9.417], [-1.253, 1.797, -9.419], [2.526, 6.214, -9.408], [1.261, 8.008, -8.182], [-3.776, 8.008, -8.182], [-1.257, 4.448, -8.184], [0.001, 7.127, -8.182], [3.777, 4.448, -8.186], [2.518, 3.563, -8.185], [-2.515, 3.566, -8.181], [-5.035, 7.124, -8.185], [-2.516, 7.125, -8.184], [-1.258, 8.01, -8.184], [0.002, 3.566, -8.184], [1.26, 4.448, -8.185], [1.257, 8.902, -6.922], [-1.257, 5.342, -6.923], [-0.0, 9.794, -6.923], [2.52, 6.231, -6.921], [-1.257, 1.779, -6.923], [0.003, 6.231, -6.923], [2.518, 2.671, -6.923], [1.262, 5.34, -6.922], [-1.258, 8.902, -6.923], [-2.518, 6.23, -6.923], [1.259, 1.78, -6.922], [0.001, 2.67, -6.924], [-5.034, 7.123, -5.665], [2.519, 3.561, -5.665], [-1.258, 4.45, -5.664], [3.777, 4.449, -5.664], [-2.517, 3.56, -5.664], [1.26, 4.45, -5.663], [-0.001, 7.122, -5.665], [1.26, 8.01, -5.665], [-1.259, 8.012, -5.665], [-2.517, 7.121, -5.665], [0.001, 3.561, -5.666], [-3.775, 8.012, -5.665], [2.518, 2.671, -4.406], [0.001, 9.792, -4.407], [-3.776, 5.341, -4.406], [2.517, 6.232, -4.405], [-1.259, 1.782, -4.407], [0.0, 6.231, -4.406], [-1.259, 8.902, -4.406], [1.259, 5.342, -4.404], [-2.517, 6.231, -4.407], [-1.258, 5.341, -4.406], [1.259, 1.78, -4.406], [0.0, 2.67, -4.406], [-2.518, 7.121, -3.147], [1.259, 8.011, -3.147], [2.518, 3.561, -3.147], [-3.777, 8.011, -3.147], [0.0, 3.561, -3.147], [3.777, 4.451, -3.147], [0.0, 7.121, -3.147], [-1.259, 4.451, -3.147], [0.0, 0.0, -3.147], [-1.259, 8.011, -3.147], [-2.518, 3.561, -3.147], [1.259, 4.451, -3.147], [-1.259, 8.902, -1.888], [-2.518, 6.231, -1.888], [3.777, 5.341, -1.888], [2.518, 2.67, -1.888], [1.259, 5.341, -1.888], [0.0, 2.67, -1.888], [-3.777, 5.341, -1.888], [0.0, 6.231, -1.888], [1.259, 1.78, -1.888], [0.0, 9.792, -1.888], [-1.259, 5.341, -1.888], [2.518, 6.231, -1.888], [0.0, 0.0, -0.629], [-1.259, 8.011, -0.629], [0.0, 3.561, -0.629], [3.777, 4.451, -0.629], [-2.518, 3.561, -0.629], [1.259, 4.451, -0.629], [-2.518, 7.121, -0.629], [1.259, 8.011, -0.629], [2.518, 3.561, -0.629], [1.259, 0.89, -0.629], [0.0, 7.121, -0.629], [-1.259, 4.451, -0.629], [1.259, 1.78, 0.629], [0.0, 9.792, 0.629], [1.259, 5.341, 0.629], [0.0, 2.67, 0.629], [-1.259, 5.341, 0.629], [2.518, 6.231, 0.629], [-1.259, 8.902, 0.629], [-2.518, 6.231, 0.629], [-1.259, 1.78, 0.629], [2.518, 2.67, 0.629], [-3.777, 5.341, 0.629], [0.0, 6.231, 0.629], [2.518, 3.561, 1.888], [1.259, 0.89, 1.888], [-2.518, 3.561, 1.888], [1.259, 4.451, 1.888], [0.0, 7.121, 1.888], [-1.259, 4.451, 1.888], [0.0, 0.0, 1.888], [-1.259, 8.011, 1.888], [0.0, 3.561, 1.888], [3.777, 4.451, 1.888], [-2.518, 7.121, 1.888], [1.259, 8.011, 1.888], [-1.259, 1.78, 3.147], [2.518, 2.67, 3.147], [-1.259, 5.341, 3.147], [2.518, 6.231, 3.147], [-3.777, 5.341, 3.147], [0.0, 6.231, 3.147], [1.259, 1.78, 3.147], [0.0, 9.792, 3.147], [1.259, 5.341, 3.147], [0.0, 2.67, 3.147], [-1.259, 8.902, 3.147], [-2.518, 6.231, 3.147], [1.259, 4.45, 4.406], [-2.517, 7.121, 4.406], [0.001, -0.0, 4.406], [2.518, 3.561, 4.407], [-3.776, 8.01, 4.405], [0.0, 3.561, 4.406], [-2.518, 3.56, 4.406], [1.259, 8.01, 4.406], [-1.258, 8.011, 4.406], [-1.259, 4.449, 4.405], [0.0, 7.122, 4.406], [3.777, 4.449, 4.405], [1.261, 1.78, 5.664], [-2.516, 6.231, 5.665], [2.519, 2.67, 5.665], [-3.774, 5.341, 5.665], [0.002, 2.67, 5.665], [-1.257, 1.78, 5.664], [2.518, 6.229, 5.664], [1.258, 5.341, 5.664], [0.002, 9.79, 5.665], [-1.258, 5.34, 5.664], [-0.001, 6.23, 5.665], [-1.258, 8.902, 5.664], [-3.775, 8.012, 6.924], [1.26, 8.012, 6.924], [-2.518, 3.56, 6.921], [-2.516, 7.121, 6.924], [1.261, 4.45, 6.922], [-1.257, 8.011, 6.922], [-1.258, 4.45, 6.923], [0.001, 3.56, 6.923], [2.521, 3.56, 6.924], [3.779, 4.451, 6.923], [-5.033, 7.121, 6.923], [0.002, 7.12, 6.924], [-2.516, 6.228, 8.186], [0.002, 2.666, 8.183], [1.261, 1.783, 8.185], [-1.257, 8.905, 8.183], [-3.775, 5.346, 8.185], [1.261, 5.343, 8.184], [-1.257, 5.344, 8.185], [2.519, 2.666, 8.185], [2.519, 6.228, 8.182], [0.001, 9.789, 8.184], [0.002, 6.227, 8.185], [-1.257, 1.783, 8.185], [-2.515, 7.141, 9.415], [1.261, 7.993, 9.414], [-1.256, 7.993, 9.41], [0.001, 3.577, 9.413], [1.26, 4.43, 9.415], [0.002, 7.142, 9.415], [-2.517, 3.577, 9.413], [-1.258, 4.43, 9.415], [-3.774, 7.994, 9.417], [0.004, 0.017, 9.418], [2.521, 3.577, 9.417], [3.78, 4.432, 9.416], [-2.513, 6.551, 10.334], [1.264, 8.583, 10.332], [-1.256, 8.583, 10.328], [2.517, 6.545, 10.329], [2.521, 2.98, 10.332], [1.259, 5.025, 10.331], [-0.0, 6.553, 10.335], [0.001, 2.986, 10.33], [0.003, 10.106, 10.335], [3.78, 5.026, 10.333], [1.262, 1.467, 10.332], [-1.259, 5.02, 10.334], [-1.244, 8.53, 13.223], [0.435, 2.594, 13.224], [2.112, 7.341, 13.225], [3.374, 5.567, 13.999], [0.016, 6.754, 13.997], [-3.34, 7.94, 13.999], [4.534, 3.508, 14.376], [1.176, 4.694, 14.376], [-2.181, 5.88, 14.376], [-1.3, 3.139, 15.944], [0.379, 7.885, 15.943], [2.057, 1.952, 15.944], [-0.796, 9.862, 16.625], [-2.475, 5.114, 16.625], [0.882, 3.927, 16.625], [3.06, 4.754, 17.332], [-3.654, 7.127, 17.333], [-0.297, 5.94, 17.332], [-1.125, 8.95, 18.777], [2.231, 7.763, 18.777], [0.553, 3.016, 18.777], [-3.308, 8.137, 19.469], [0.048, 6.95, 19.47], [3.405, 5.763, 19.469], [4.58, 3.763, 20.16], [-2.135, 6.136, 20.161], [1.222, 4.949, 20.162], [2.072, 2.025, 21.606], [0.393, 7.958, 21.607], [-1.286, 3.211, 21.606], [-0.785, 9.973, 22.312], [-2.465, 5.224, 22.312], [0.892, 4.038, 22.313]]}}, {"contact_face": "(010)", "contact_strains_percent": [6.1, 0.0], "area_angstrom2": 35.9, "formula": "C112H16As20Ni10", "electron_barrier_eV": 4.93, "hole_barrier_eV": 0.37, "interface_energy_J_per_m2": 0.08, "rough_electron_barriers_at_the_semiconductors_upper_and_lower_faces_from_the_field_in_its_middle_eV": [4.8, 5.06], "k_mesh": [6, 6, 1], "largest_force_eV_per_angstrom": 0.13, "relaxation_settled": true, "thickest_mixed_layer_angstrom": 0.0, "contact_atoms": 30, "contact_atoms_over_3.6_angstrom_from_the_semiconductors": 30, "structure_from_the_learned_potential": {"lattice_angstrom": [[5.035, 3.561, 0.0], [-5.035, 3.561, 0.0], [0.797, 1.423, 36.358]], "species": ["As", "As", "As", "As", "Ni", "Ni", "As", "As", "H", "H", "H", "H", "H", "H", "H", "H", "C", "C", "C", "C", "C", "C", "C", "C", "C", "C", "C", "C", "C", "C", "C", "C", "C", "C", "C", "C", "C", "C", "C", "C", "C", "C", "C", "C", "C", "C", "C", "C", "C", "C", "C", "C", "C", "C", "C", "C", "C", "C", "C", "C", "C", "C", "C", "C", "C", "C", "C", "C", "C", "C", "C", "C", "C", "C", "C", "C", "C", "C", "C", "C", "C", "C", "C", "C", "C", "C", "C", "C", "C", "C", "C", "C", "C", "C", "C", "C", "C", "C", "C", "C", "C", "C", "C", "C", "C", "C", "C", "C", "C", "C", "C", "C", "C", "C", "C", "C", "C", "C", "C", "C", "C", "C", "C", "C", "C", "C", "C", "C", "H", "H", "H", "H", "H", "H", "H", "H", "As", "As", "Ni", "Ni", "As", "As", "As", "As", "Ni", "Ni", "As", "As", "As", "As", "Ni", "Ni", "As", "As", "As", "As", "Ni", "Ni"], "cartesian_positions_angstrom": [[0.622, 2.925, -13.417], [0.623, 6.486, -13.417], [-1.759, 4.703, -11.822], [3.276, 4.703, -11.823], [1.699, 2.925, -11.394], [1.699, 6.486, -11.394], [0.414, 1.145, -10.568], [0.414, 4.705, -10.568], [0.001, 6.798, -7.815], [0.009, 3.238, -7.814], [-2.53, 3.25, -7.804], [1.254, 4.762, -7.81], [-1.257, 4.762, -7.81], [-1.255, 1.202, -7.812], [2.512, 3.25, -7.806], [1.25, 1.201, -7.809], [-2.52, 2.647, -6.892], [0.001, 6.212, -6.893], [2.516, 2.65, -6.892], [1.258, 5.356, -6.892], [-1.259, 5.359, -6.895], [0.001, 2.647, -6.894], [1.259, 1.794, -6.892], [-1.26, 1.794, -6.894], [-2.519, 3.562, -5.664], [-3.778, 4.445, -5.664], [2.517, 3.562, -5.664], [-0.002, 0.002, -5.665], [1.26, 4.446, -5.666], [0.002, 3.562, -5.667], [-1.259, 4.445, -5.666], [3.775, 4.445, -5.666], [-2.517, 2.669, -4.403], [1.26, 1.776, -4.406], [-1.26, 5.338, -4.407], [1.259, 5.338, -4.408], [2.517, 2.67, -4.406], [-1.259, 1.775, -4.408], [0.001, 2.668, -4.406], [0.0, 6.231, -4.406], [-2.518, 3.561, -3.147], [1.259, 4.451, -3.147], [0.0, 0.0, -3.147], [-1.259, 4.451, -3.147], [0.0, 3.561, -3.147], [-1.259, 0.89, -3.147], [2.518, 3.561, -3.147], [1.259, 0.89, -3.147], [-1.259, 5.341, -1.888], [-2.518, 2.67, -1.888], [1.259, 1.78, -1.888], [0.0, 6.231, -1.888], [1.259, 5.341, -1.888], [0.0, 2.67, -1.888], [-1.259, 1.78, -1.888], [2.518, 2.67, -1.888], [0.0, 0.0, -0.629], [-1.259, 4.451, -0.629], [2.518, 3.561, -0.629], [1.259, 0.89, -0.629], [-2.518, 3.561, -0.629], [1.259, 4.451, -0.629], [0.0, 3.561, -0.629], [-1.259, 0.89, -0.629], [1.259, 1.78, 0.629], [0.0, 6.231, 0.629], [-1.259, 1.78, 0.629], [2.518, 2.67, 0.629], [-1.259, 5.341, 0.629], [-2.518, 2.67, 0.629], [1.259, 5.341, 0.629], [0.0, 2.67, 0.629], [2.518, 3.561, 1.888], [1.259, 0.89, 1.888], [0.0, 3.561, 1.888], [-1.259, 0.89, 1.888], [0.0, 0.0, 1.888], [-1.259, 4.451, 1.888], [-2.518, 3.561, 1.888], [1.259, 4.451, 1.888], [-1.259, 1.78, 3.147], [2.518, 2.67, 3.147], [1.259, 5.341, 3.147], [0.0, 2.67, 3.147], [1.259, 1.78, 3.147], [0.0, 6.231, 3.147], [-1.259, 5.341, 3.147], [-2.518, 2.67, 3.147], [-0.0, -0.001, 4.405], [2.517, 3.561, 4.405], [3.777, 4.45, 4.406], [-0.003, 3.56, 4.404], [-3.778, 4.45, 4.404], [-1.259, 4.454, 4.405], [-2.517, 3.562, 4.404], [1.256, 4.45, 4.403], [-0.002, 6.231, 5.662], [2.516, 2.671, 5.662], [1.257, 1.78, 5.663], [-1.261, 5.342, 5.662], [-0.002, 2.672, 5.662], [-1.259, 1.78, 5.662], [1.258, 5.341, 5.66], [-2.518, 2.671, 5.662], [2.517, 3.561, 6.919], [3.775, 4.452, 6.921], [1.257, 4.451, 6.917], [-1.26, 4.452, 6.918], [-0.002, -0.001, 6.919], [-3.778, 4.452, 6.921], [-0.002, 3.56, 6.92], [-2.52, 3.561, 6.92], [-0.003, 6.228, 8.178], [2.516, 2.668, 8.177], [-1.262, 5.342, 8.179], [1.258, 5.344, 8.177], [-1.26, 1.784, 8.18], [1.256, 1.784, 8.179], [-2.518, 2.67, 8.178], [-0.002, 2.67, 8.178], [2.518, 3.579, 9.406], [-0.002, 0.02, 9.406], [-0.002, 3.58, 9.405], [-1.261, 4.433, 9.407], [3.775, 4.432, 9.408], [-2.519, 3.579, 9.408], [1.258, 4.433, 9.407], [-3.778, 4.434, 9.409], [-0.004, 2.983, 10.321], [-0.009, 6.543, 10.321], [2.526, 2.984, 10.323], [1.262, 5.03, 10.324], [-1.268, 5.025, 10.327], [-2.515, 2.984, 10.324], [-1.261, 1.464, 10.327], [1.255, 1.47, 10.326], [-1.331, 2.566, 13.061], [-1.331, 6.127, 13.061], [2.421, 4.346, 13.886], [-2.614, 4.346, 13.886], [0.84, 2.566, 14.317], [0.84, 6.126, 14.317], [3.494, 4.348, 15.908], [-1.541, 4.348, 15.908], [-0.064, 2.568, 16.59], [-0.064, 6.128, 16.59], [1.421, 4.348, 17.287], [-3.614, 4.348, 17.287], [-1.088, 2.568, 18.712], [-1.088, 6.128, 18.712], [-2.58, 4.349, 19.424], [2.456, 4.349, 19.424], [0.966, 2.569, 20.136], [0.966, 6.129, 20.136], [-1.544, 4.35, 21.559], [3.492, 4.349, 21.559], [-0.058, 2.568, 22.259], [-0.058, 6.128, 22.259]]}, "structure_relaxed_in_r2scan": {"lattice_angstrom": [[5.035, 3.561, 0.0], [-5.035, 3.561, 0.0], [0.966, 1.42, 36.344]], "species": ["As", "As", "As", "As", "Ni", "Ni", "As", "As", "H", "H", "H", "H", "H", "H", "H", "H", "C", "C", "C", "C", "C", "C", "C", "C", "C", "C", "C", "C", "C", "C", "C", "C", "C", "C", "C", "C", "C", "C", "C", "C", "C", "C", "C", "C", "C", "C", "C", "C", "C", "C", "C", "C", "C", "C", "C", "C", "C", "C", "C", "C", "C", "C", "C", "C", "C", "C", "C", "C", "C", "C", "C", "C", "C", "C", "C", "C", "C", "C", "C", "C", "C", "C", "C", "C", "C", "C", "C", "C", "C", "C", "C", "C", "C", "C", "C", "C", "C", "C", "C", "C", "C", "C", "C", "C", "C", "C", "C", "C", "C", "C", "C", "C", "C", "C", "C", "C", "C", "C", "C", "C", "C", "C", "C", "C", "C", "C", "C", "C", "H", "H", "H", "H", "H", "H", "H", "H", "As", "As", "Ni", "Ni", "As", "As", "As", "As", "Ni", "Ni", "As", "As", "As", "As", "Ni", "Ni", "As", "As", "As", "As", "Ni", "Ni"], "cartesian_positions_angstrom": [[0.551, 2.928, -13.393], [0.551, 6.489, -13.393], [-1.741, 4.708, -11.81], [3.294, 4.708, -11.81], [1.726, 2.927, -11.436], [1.726, 6.488, -11.436], [0.477, 1.147, -10.67], [0.477, 4.707, -10.67], [0.007, 6.806, -7.816], [-0.0, 3.243, -7.817], [-2.52, 3.246, -7.819], [1.253, 4.767, -7.813], [-1.259, 4.767, -7.818], [-1.259, 1.206, -7.819], [2.51, 3.245, -7.82], [1.26, 1.205, -7.813], [-2.518, 2.654, -6.902], [0.0, 6.213, -6.899], [2.516, 2.652, -6.902], [1.259, 5.361, -6.898], [-1.26, 5.36, -6.901], [0.001, 2.652, -6.899], [1.26, 1.798, -6.897], [-1.26, 1.8, -6.902], [-2.517, 3.564, -5.669], [-3.776, 4.448, -5.667], [2.516, 3.563, -5.669], [-0.001, 0.004, -5.668], [1.258, 4.448, -5.669], [-0.001, 3.565, -5.67], [-1.26, 4.448, -5.67], [3.775, 4.449, -5.669], [-2.519, 2.672, -4.406], [1.257, 1.78, -4.405], [-1.259, 5.339, -4.407], [1.259, 5.339, -4.406], [2.517, 2.67, -4.406], [-1.259, 1.782, -4.406], [-0.0, 2.674, -4.408], [-0.0, 6.231, -4.406], [-2.518, 3.561, -3.147], [1.259, 4.451, -3.147], [0.0, 0.0, -3.147], [-1.259, 4.451, -3.147], [0.0, 3.561, -3.147], [-1.259, 0.89, -3.147], [2.518, 3.561, -3.147], [1.259, 0.89, -3.147], [-1.259, 5.341, -1.888], [-2.518, 2.67, -1.888], [1.259, 1.78, -1.888], [0.0, 6.231, -1.888], [1.259, 5.341, -1.888], [0.0, 2.67, -1.888], [-1.259, 1.78, -1.888], [2.518, 2.67, -1.888], [0.0, 0.0, -0.629], [-1.259, 4.451, -0.629], [2.518, 3.561, -0.629], [1.259, 0.89, -0.629], [-2.518, 3.561, -0.629], [1.259, 4.451, -0.629], [0.0, 3.561, -0.629], [-1.259, 0.89, -0.629], [1.259, 1.78, 0.629], [0.0, 6.231, 0.629], [-1.259, 1.78, 0.629], [2.518, 2.67, 0.629], [-1.259, 5.341, 0.629], [-2.518, 2.67, 0.629], [1.259, 5.341, 0.629], [0.0, 2.67, 0.629], [2.518, 3.561, 1.888], [1.259, 0.89, 1.888], [0.0, 3.561, 1.888], [-1.259, 0.89, 1.888], [0.0, 0.0, 1.888], [-1.259, 4.451, 1.888], [-2.518, 3.561, 1.888], [1.259, 4.451, 1.888], [-1.259, 1.78, 3.147], [2.518, 2.67, 3.147], [1.259, 5.341, 3.147], [0.0, 2.67, 3.147], [1.259, 1.78, 3.147], [0.0, 6.231, 3.147], [-1.259, 5.341, 3.147], [-2.518, 2.67, 3.147], [0.001, -0.0, 4.406], [2.516, 3.562, 4.405], [3.777, 4.449, 4.405], [-0.0, 3.563, 4.405], [-3.777, 4.451, 4.406], [-1.261, 4.45, 4.405], [-2.519, 3.56, 4.407], [1.258, 4.452, 4.407], [-0.003, 6.23, 5.665], [2.515, 2.67, 5.664], [1.255, 1.781, 5.667], [-1.262, 5.341, 5.663], [-0.003, 2.671, 5.664], [-1.26, 1.78, 5.664], [1.257, 5.342, 5.667], [-2.519, 2.67, 5.666], [2.516, 3.559, 6.924], [3.773, 4.452, 6.923], [1.257, 4.449, 6.925], [-1.261, 4.452, 6.922], [-0.003, 0.0, 6.923], [-3.779, 4.45, 6.926], [-0.003, 3.56, 6.924], [-2.519, 3.561, 6.924], [-0.003, 6.229, 8.186], [2.514, 2.666, 8.185], [-1.262, 5.344, 8.185], [1.256, 5.344, 8.187], [-1.262, 1.783, 8.185], [1.255, 1.782, 8.188], [-2.52, 2.668, 8.186], [-0.004, 2.667, 8.187], [2.514, 3.578, 9.416], [-0.004, 0.018, 9.419], [-0.003, 3.579, 9.418], [-1.262, 4.431, 9.416], [3.772, 4.432, 9.416], [-2.52, 3.578, 9.417], [1.256, 4.432, 9.419], [-3.779, 4.431, 9.42], [-0.008, 2.987, 10.336], [-0.006, 6.547, 10.336], [2.516, 2.985, 10.332], [1.259, 5.025, 10.336], [-1.264, 5.022, 10.333], [-2.517, 2.985, 10.333], [-1.266, 1.464, 10.333], [1.261, 1.463, 10.337], [-1.477, 2.569, 13.165], [-1.478, 6.13, 13.164], [2.308, 4.35, 13.931], [-2.727, 4.349, 13.931], [0.74, 2.569, 14.305], [0.74, 6.13, 14.305], [3.483, 4.349, 15.888], [-1.552, 4.349, 15.888], [-0.062, 2.569, 16.576], [-0.062, 6.129, 16.576], [1.456, 4.349, 17.266], [-3.579, 4.349, 17.266], [-1.032, 2.568, 18.729], [-1.032, 6.129, 18.729], [-2.536, 4.348, 19.419], [2.499, 4.348, 19.419], [0.996, 2.568, 20.111], [0.996, 6.128, 20.111], [-1.492, 4.348, 21.573], [3.543, 4.348, 21.573], [0.025, 2.568, 22.264], [0.025, 6.128, 22.264]]}}], "notes_on_the_results": {"notes": ["at hole barriers under 0.59 eV the Fermi level is inside r²SCAN's own valence band, whose holes may hold the barrier up", "the search could add or remove atoms at the chemical potentials given, as if from a reservoir, and the interface energy includes what that gained; had the two crystals been their only source, with pure elements left over, the same cells would give 0.13 J/m², or less if those elements reacted in turn"]}, "run_times": ["structure search with the learned potential PET-MAD, 4 runs (156 to 261 atoms): 718 to 2,151 s each on 16 vCPUs (AMD EPYC, Intel Xeon).", "r²SCAN relaxation in our DFT code, 3 runs (158 to 261 atoms): 119 to 661 s each on 16 vCPUs (AMD EPYC).", "r²SCAN single point in our DFT code, 3 runs (158 to 261 atoms): 400 to 836 s each on 16 vCPUs (AMD EPYC)."]}